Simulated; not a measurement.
{"formula": "Fe15O16", "space_group": "P1", "property": "refractive index and optical absorption", "method": {"name": "r²SCAN+U by independent particles, moved to HSE06's gap, without excitons, local fields, phonons or spin–orbit coupling", "program": "dft", "known_error": "We have no test on magnets, and in our tests on 54 other crystals with direct gaps over 1.2 eV, it missed the refractive index measured below the gap by 3% on average."}, "notes": ["Those differ slightly, which adds to the error of any difference between the runs, and can by itself fail a check.", "In a magnet one shift for all transitions is crude, and those within an ion's own shell, which colour many such crystals, are missing.", "The onsets share the error of HSE06's gap. In our tests on 44 magnetic insulators of 3d metals, HSE06 missed the measured gap, mostly an edge of absorption, by 0.7 eV on average, and was usually too wide.", "Coordinates of k are in the reciprocal axes of the conventional cell.", "The remaining notes are on the crystal's structure and ground state.", "In our tests on oxides, the gap in r²SCAN with a U missed measured ones by 0.5 eV on average, and was about as often too wide as too narrow.", "r²SCAN+U can choose the wrong magnetic order, or give one to a crystal that really has none."], "caution": "The crystal's structure or ground state is in some doubt; see the notes after the results.", "structure": {"cell": {"a": 6.204, "b": 6.201, "c": 8.584, "alpha": 89.84, "beta": 90.15, "gamma": 90.98}, "sites": [["Fe", "1a", 0, 0, 0], ["Fe", "1a", -0.0027, 0.4989, 0.0013], ["Fe", "1a", 0.0027, 0.4975, 0.4934], ["Fe", "1a", 0.0101, 0.995, 0.5019], ["Fe", "1a", 0.1758, 0.2637, 0.7639], ["Fe", "1a", 0.2615, 0.7566, 0.7471], ["Fe", "1a", 0.2622, 0.7615, 0.2438], ["Fe", "1a", 0.2614, 0.2477, 0.2522], ["Fe", "1a", 0.4936, 0.5834, 0.4867], ["Fe", "1a", 0.5067, 0.4952, 0.9919], ["Fe", "1a", 0.5118, 0.009, -0.0087], ["Fe", "1a", 0.533, 0.2203, 0.6229], ["Fe", "1a", 0.7463, 0.2439, 0.2535], ["Fe", "1a", 0.7552, 0.7571, 0.2426], ["Fe", "1a", 0.7636, 0.748, 0.7479], ["O", "1a", 0.0168, 0.0125, 0.2398], ["O", "1a", 0.0088, 0.5308, 0.7331], ["O", "1a", 0.0164, 0.99, 0.7603], ["O", "1a", 0.0205, 0.5073, 0.261], ["O", "1a", 0.2203, 0.7444, 0.4957], ["O", "1a", 0.2557, 0.7163, -0.0049], ["O", "1a", 0.2456, 0.2618, 0.518], ["O", "1a", 0.2565, 0.2484, 0.9862], ["O", "1a", 0.4964, 0.9917, 0.2256], ["O", "1a", 0.5083, 0.498, 0.7269], ["O", "1a", 0.4947, 0.4898, 0.2634], ["O", "1a", 0.5207, 0.9688, 0.7533], ["O", "1a", 0.7556, 0.7491, 0.0048], ["O", "1a", 0.7551, 0.2767, 0.0191], ["O", "1a", 0.7781, 0.7253, 0.4843], ["O", "1a", 0.7879, 0.2406, 0.4915]], "relaxed_in": "r²SCAN+U (U = 2.5 eV on Fe)", "starting_structure": "a calculated one from the Materials Project"}, "values": {"refractive_index_at_long_wavelengths": 2.3, "electronic_permittivity": 5.29, "refractive_index_at_589_nm": 2.1, "refractive_index_at_589_nm_by_polarisation": {"at 36° from c": 1.8, "at 22° from b": 2.14, "at 30° from a": 2.4}, "birefringence_at_long_wavelengths": 0.145, "birefringence_at_589_nm": 0.595, "abbe_number": null, "onset_of_direct_absorption_at_1_per_μm_eV": 1.74, "onset_above_band_gap_eV": 0.26, "onset_of_direct_absorption_at_10_per_μm_eV": 2.01, "direct_absorption_at_589_nm_per_μm": 9.2, "efficiency_of_an_ideal_solar_cell_0.5_μm_thick_by_direct_absorption_percent": 24.9}, "ground_state": {"method": "r²SCAN+U", "program": "dft", "energy_above_hull_meV_per_atom": 59, "magnetic_order": "ferrimagnetic"}, "notes_on_the_results": {"notes": ["Every transition is moved up by 0.48 eV, which makes the least direct gap 1.51 eV, as in HSE06. The band gap in HSE06 is 1.48 eV, and without phonons nothing is absorbed between the two.", "The transition across r²SCAN+U's least direct gap, at the zone-boundary point k = (0, 0, 0.5), is forbidden or nearly so: its Kane energy 2|p|²/m is under 0.01 eV. No transition at that point up to 3.0 eV higher has a mean Kane energy of 1 eV.", "Some polarisation reaches 1 per μm at 1.60 eV, and at 1.81 eV all of them do, a spread of 0.21 eV. The first polarisation lies at 29° from b and the last at 38° from c, 75° apart. In between, the strongest absorption falls back to 0.54 per μm, at 1.69 eV.", "Up to 9 eV, the mean ε₂, smoothed, has peaks of 2.0 at 2.1 eV and 4.8 at 6.1 eV.", "Light of 589 nm lies above the direct gap, so the index there is the real part of a complex one, which we haven't tested and which can change fast with the wavelength. The mean index doesn't rise from 656 nm to 486, where it is 2.58 and 2.34, so it has no Abbe number.", "Sunlight (AM1.5G) offers 29.7 mA/cm² above the band gap of 1.48 eV, of which a film 500 nm thick on a mirror, with no reflection at its front, absorbs 23.0. With only the radiative loss of a perfect absorber with that gap, a film's efficiency would be 24.9%.", "The remaining notes are on the crystal's structure and ground state.", "Started from a learned potential's guess instead, DFT relaxes the crystal into another form, with space group P-1 and 10.46 Å³ per atom, which is 25 meV per atom lower, and which the energy above the hull doesn't count.", "The lowest calculated mixture of competing phases rests on the fitted energy of Fe, with which that metal's compounds are usually off by 0.1 eV for each of its atoms, and seldom by over 0.3. Alloys and other metal-rich compounds of Fe are left out in r²SCAN+U, and one of them might lower the mixture."]}, "run_times": {"this_property": ["HSE06 single point with band energies (31 atoms, 24 k-points, bands at 4 k-points, spin-polarised): 4.9 min on 16 vCPUs (AMD EPYC).", "PBEsol+U single point, 2 runs (31 atoms, 8 k-points, spin-polarised): 34 to 40 s each on 4 vCPUs (AMD EPYC).", "PBEsol+U search for the lowest filling of the orbitals (31 atoms, 8 k-points, spin-polarised, light settings): 3.6 min on 4 vCPUs (AMD EPYC).", "HSE06 single point with band energies (31 atoms, 24 k-points, bands at 4 k-points, spin-polarised): 47 min on 16 vCPUs (AMD EPYC).", "r²SCAN+U single point with independent-particle optics, 2 runs (31 atoms, 108 k-points, spin-polarised): 9.9 min (1 k-point for the optics, 113 empty bands) and 37 min (154 empty bands) on 16 vCPUs (AMD EPYC).", "Together these used 27 vCPU-hours."]}}